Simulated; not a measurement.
{"formula": "CrNbO4", "space_group": "I-4m2", "property": "electric field gradients and quadrupole couplings", "method": {"name": "r²SCAN+U (U = 1 eV on Cr)", "program": "dft", "known_error": "In our tests on 74 crystals, none a known magnet or with a U, 83 quadrupole couplings lay typically 10% from the measured ones, but small ones can be far off, and in four salts with nearly degenerate d orbitals Fe's Mössbauer splittings were mostly 1.6 to 3 times too large."}, "notes": ["The gradients are for atoms at rest. Vzz is the tensor's principal value of largest size. A coupling is the size of eQVzz/h, for the isotope's tabulated quadrupole moment Q (Stone, IAEA, INDC(NDS)-0833, 2021). A site's number counts its element's sites in the structure's order.", "The gradients are those of the magnetic state, whose order, uneven filling of the orbitals or slight distortion can give a site a gradient or an asymmetry that the structure's symmetry forbids. Where it makes a site's atoms differ, the largest is given. An NQR line leaves out the hyperfine field of that order, which would split it.", "The remaining notes are on the crystal's structure and ground state.", "In our tests on oxides, the gap in r²SCAN with a U missed measured ones by 0.5 eV on average, and was about as often too wide as too narrow.", "r²SCAN+U can choose the wrong magnetic order, or give one to a crystal that really has none."], "caution": "The crystal's structure or ground state is in some doubt; see the notes after the results.", "structure": {"cell": {"a": 3.901, "c": 9.465}, "sites": [["Cr", "2a", 0, 0, 0], ["Nb", "2c", 0, 0.5, 0.25], ["O", "4e", 0, 0, 0.2115], ["O", "4f", 0, 0.5, 0.0417]], "relaxed_in": "r²SCAN+U (U = 1 eV on Cr)", "starting_structure": "a calculated one from the Materials Project"}, "values": {"sites": {"Cr": {"Vzz_1e21_V_per_m2": 1.17, "asymmetry": 0.0, "isotope": "53Cr", "quadrupole_coupling_size_MHz": 4.25, "highest_NQR_line_MHz": 2.13}, "Nb": {"Vzz_1e21_V_per_m2": -8.22, "asymmetry": 0.0, "Vzz_axis": "along c (towards a neighbouring O)", "isotope": "93Nb", "quadrupole_coupling_size_MHz": 63.6, "highest_NQR_line_MHz": 10.6}, "O1": {"Vzz_1e21_V_per_m2": -2.45, "asymmetry": 0.35, "isotope": "17O", "quadrupole_coupling_size_MHz": 1.51, "highest_NQR_line_MHz": 0.444}, "O2": {"Vzz_1e21_V_per_m2": 3.79, "asymmetry": 0.23, "isotope": "17O", "quadrupole_coupling_size_MHz": 2.34, "highest_NQR_line_MHz": 0.696}}}, "ground_state": {"method": "r²SCAN+U", "program": "dft", "energy_above_hull_meV_per_atom": 66, "magnetic_order": "ferromagnetic"}, "notes_on_the_results": {"notes": ["By Löwdin's projections, Nb's d orbitals hold 3.00 electrons, and dxy + dx²−y² − (dxz + dyz)/2 − dz² is −0.07, with z along the axis of Vzz. These counts move charge from anions to cations, so they compare only between sites with like neighbours, and to about 0.03 electron. A positive imbalance makes Vzz more positive, but uneven p orbitals, which aren't counted, often outweigh it.", "The remaining notes are on the crystal's structure and ground state.", "The crystal lies 66 meV per atom above another structure of this formula, one from Alexandria in space group C2/m."]}, "run_times": {"this_property": ["r²SCAN+U single point with electric field gradients (6 atoms, 512 k-points, spin-polarised): 42 s on 4 vCPUs (Intel Xeon).", "r²SCAN+U single point (6 atoms, 512 k-points, spin-polarised): 42 s on 4 vCPUs (Intel Xeon).", "Together these used 5.6 vCPU-minutes."]}}